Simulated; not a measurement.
{"formula": "Ca3MgAu2", "space_group": "Immm", "property": "optical response and colour of a metal", "method": {"name": "r²SCAN", "program": "dft", "known_error": "In our tests on 21 metals, its reflectance near 633 nm missed the measured one by 4 percentage points in the median, but by 19 to 28 in copper, TiN and AuAl₂, and in an earlier test by 38 in VN."}, "notes": ["The spectrum is that of independent particles, without local fields or spin–orbit coupling. The free electrons' damping isn't calculated, but taken as 0.1 eV. The transitions between bands are smeared by 0.1 eV, and their lifetimes, which would smooth peaks and dips, are left out.", "A reflectance is a flat surface's at normal incidence, and the colour is that of its mirror reflection in daylight. They and ε are means over polarisations. The film is free-standing and has that mean ε, and the sunlight is AM1.5G. The sphere is far smaller than the wavelength, and a value for a range is a mean over photon energy. The dip is the lowest clear local minimum from 390 to 750 nm, and its place is only rough.", "r²SCAN puts the filled d bands of Au too high, so any transitions from them begin too low, in a true metal by some tenths of an eV.", "The lowest plasmon is taken as the first energy at which ε₁ rises through zero with an ε₂ under 2, or under 5 if that zero is sharp. The strongest peak of energy loss can lie far higher."], "structure": {"cell": {"a": 4.307, "b": 4.587, "c": 16.028}, "sites": [["Ca", "2a", 0, 0, 0], ["Ca", "4j", 0.5, 0, 0.3213], ["Mg", "2c", 0.5, 0.5, 0], ["Au", "4j", 0.5, 0, 0.1288]], "relaxed_in": "r²SCAN", "starting_structure": "a calculated one from the Alexandria database"}, "values": {"unscreened_plasma_energy_of_free_electrons_eV": 3.86, "least_unscreened_plasma_energy_over_polarisations_eV": 2.51, "polarisation_of_plasmon_and_onset": "along b", "lowest_plasmon_eV": 3.71, "interband_onset_eV": null, "width_of_clear_window_above_plasmon_eV": 0.0, "reflectance_percent": {"450 nm": 71, "550 nm": 68, "633 nm": 68, "650 nm": 67}, "permittivity_at_633_nm": {"ε1": -10, "ε2": 13}, "dip_in_reflectance": {"wavelength_nm": 720, "reflectance_percent": 65}, "interband_ε2": {"0.5 eV": 68, "0.75 eV": 50, "1 eV": 43, "1.25 eV": 23, "1.5 eV": 15, "2 eV": 12, "3 eV": 2.6, "5 eV": 3.8}, "plasmonic_quality_−ε1/ε2_at_633_nm": 0.75, "colour_CIELAB": {"L*": 86, "a*": 0, "b*": -1, "C*": 1}, "sunlight_absorbed_by_an_opaque_piece_percent": 30, "daylight_through_a_10_nm_film_percent": 37, "width_of_hyperbolic_range_eV": 0.0, "absorption_of_a_small_sphere_in_water_um2_per_um3": {"400 to 700 nm": 41, "700 to 1350 nm": 5.7}, "mean_interband_ε2_from_800_to_2500_nm": 39}, "ground_state": {"method": "r²SCAN", "program": "dft", "energy_above_hull_meV_per_atom": 58, "magnetic_order": "none"}, "notes_on_the_results": {"notes": ["The free electrons' plasma energy is 3.86 eV (4.4 along a, 4.4 along b and 2.5 along c). The plasmon is given for light polarised along b, where the crystal conducts best. With the transitions between bands, the lowest plasmon lies at 3.71 eV, where that polarisation's ε₁ rises through zero and ε₂, with the free electrons' part, is 1.5. By axis, the lowest plasmons are: 3.58 eV (a zero at 1.71 eV is too damped) along a, 3.71 eV along b and none under 8 eV (a zero at 0.30 eV is too damped) along c.", "Up to 8 eV, the mean ε₂ of the transitions between bands has a local peak of 4.3 at 5.3 eV. For light polarised along b, the ε₂ of the transitions between bands is already over 1 at 0.3 eV, the lowest energy that is looked at, so no onset is given. It is over 1 at the plasmon, so no clear window, in which it would stay under 1, opens there.", "At 633 nm, by axis, ε is −6.0 + 17i along a, −12 + 7.5i along b and −12 + 15i along c. Depending on the polarisation, it reflects 59% along a, 75% along b and 69% along c, a contrast of 16 points.", "Between 0.5 and 5 eV, a small sphere of it in water absorbs with its most prominent peak at 3.13 eV, where its cross-section for each volume is 146 μm² per μm³ and ε is −3.3 + 1.8i. The sphere's plasmon needs ε₁ near −3.5 and a small ε₂.", "From 3.58 eV to 4.46 eV, ε₁ is negative for one polarisation and positive for another, and that is the widest of several such stretches. But to count as hyperbolic it has to be larger in size than ε₂ in both, and no such range is 0.05 eV wide. Within that stretch it comes nearest at 3.65 eV, where ε is 0.57 + 1.4i along a, −0.55 + 1.4i along b and −1.2 + 3.2i along c."]}, "run_times": {"this_property": ["r²SCAN single point with independent-particle optics (6 atoms, 392 k-points, 196-point k-mesh for the optics, 100 bands, k·p interpolation between the k-points): 36 s on 4 vCPUs (AMD EPYC)."]}}